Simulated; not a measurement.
{"formula": "GeAs", "space_group": "R3m", "property": "plasma frequency and Fermi velocity", "method": {"name": "r²SCAN+rVV10", "program": "The DFT code and BoltzTraP2 26.3.1", "known_error": "In our tests on 28 metals, its plasma frequencies missed the measured ones by 13% in the median and were mostly too high, most of all in the magnets Fe and FeSn, at 1.7 and 2.6 times the measured."}, "notes": ["BoltzTraP2 interpolated the bands from 1572 irreducible k-points. The sums over the Fermi surface are at 300 K, without spin–orbit coupling. The plasma frequency is Drude's, unscreened. All electrons are taken to have one mean free path λ, which isn't calculated. Correlations that make electrons heavier are left out."], "caution": "Some of these results are doubtful; see the notes after them.", "structure": {"cell": {"a": 3.765, "c": 23.591}, "sites": [["Ge", "3a", 0, 0, 0], ["Ge", "3a", 0, 0, 0.104], ["As", "3a", 0, 0, 0.2858], ["As", "3a", 0, 0, 0.4849]], "relaxed_in": "r²SCAN+rVV10", "starting_structure": "a calculated one from the Alexandria database"}, "values": {"plasma_frequency_eV": 0.5, "rms_fermi_velocity_1e5_m_per_s": 3.17, "resistivity_times_mean_free_path_1e-16_ohm_m2": 674, "lowest_plasma_frequency_eV": 0.4, "highest_plasma_frequency_eV": 0.65, "resistivity_times_mean_free_path_along_best_axis_1e-16_ohm_m2": 434, "resistivity_times_mean_free_path_along_worst_axis_1e-16_ohm_m2": 932}, "ground_state": {"method": "r²SCAN+rVV10", "program": "dft", "energy_above_hull_meV_per_atom": 20, "magnetic_order": "none"}, "notes_on_the_results": {"notes": ["The plasma frequency is 0.40 eV in the ab plane and 0.65 along c, with a root mean square of 0.50. On their own k-mesh, these sums have 0.023 states per eV and atom at the Fermi level.", "The resistivity times λ is 932 × 10⁻¹⁶ Ω m² in the ab plane and 434 along c, with a harmonic mean of 674.", "In this method it has few carriers, whose number rests on a slight overlap of the bands, so these figures are only rough.", "The remaining notes are on the crystal's structure and ground state.", "The crystal lies 20 meV per atom above another structure of this formula, one from the Materials Project in space group C2/m.", "The ground state's bands, in r²SCAN+rVV10, touch or overlap only slightly, and that functional can close a real gap."]}, "run_times": {"this_property": ["r²SCAN+rVV10 single point with band energies, 5 runs (4 atoms, 512 k-points): from 13 s (bands at 88 k-points) to 35 s (bands at 320 k-points) on 4 vCPUs, summing to 1.9 min.", "r²SCAN+rVV10 single point with band energies, 2 runs (4 atoms, 512 k-points): 26 s (bands at 598 k-points) and 30 s (bands at 1,572 k-points) on 16 vCPUs.", "BoltzTraP2, band interpolation and Boltzmann transport, 4 runs (4 atoms, 2 bands): from 3 s (88 irreducible k-points) to 14 s (1,572 irreducible k-points) on 4 vCPUs (AMD EPYC), summing to 24 s.", "Together these used 24 vCPU-minutes."]}}